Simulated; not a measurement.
{"material": "amorphous Sn₇₁Zn₂₂Ga₇ oxide", "family": "amorphous oxide semiconductors", "design": {"base": "Sn", "second": "Zn", "second_percent": 22, "third": "Ga", "third_percent": 7, "fourth": null, "fourth_percent": 0}, "nominal_atomic_percent": {"Ga": 2.55, "O": 63.57, "Sn": 25.87, "Zn": 8.01}, "method": "The learned potential PET-MAD-S 1.6 cooled 6 melts of about 99 atoms (starting temperature 3400 to 3600 K) at 75 to 80 K/ps, with its pressure corrected to DFT's, to 45% of their starting temperature, and then to 300 K in a few ps. r²SCAN+rVV10 then relaxed each glass's atoms and volume at 0 K. Springs kept the hot anions from pairing. So fast a quench leaves more disorder than a real glass has, and the composition may really crystallise or unmix. VASP then calculated the cells in r²SCAN+rVV10 at one k-point, without spin. A cell counts as relaxed if no force is over 0.15 eV/Å. A learned potential proposes how the ions follow a strain or a field, and directions in which it slides are pinned. That can leave one cell's modulus a fifth too high. The moduli are Voigt's averages, an upper bound. Neighbours are counted within 1.32 times the cation's usual distance to its three nearest anions, and their means are over the cations. The mean bond length averages each kind of bond's median. The formation energy is from the elements' crystals and molecules, whose runs had their own cutoff and k-meshes, with no correction. The electrons' responses are plain r²SCAN's. ε∞ is from our DFT code, by perturbation theory on a 3×3×3 mesh, with the cells as VASP had relaxed them. The ions' part of κ is VASP's, with Born charges from a finite field at one k-point. The spectrum is VASP's, of independent electrons on a 3×3×3 mesh, with the empty bands raised by HSE06's shift. Tauc's line is fitted where α is 30,000 to 200,000 per cm, and no gap is given where it ends well below the cells' lowest transitions. The index is at 633 nm, from our DFT code's ε∞, with that spectrum's dispersion.", "check_against_measurements": {"summary": "Against measurements on dense films and bulk glasses of oxides and oxynitrides, this method's mean error, and its root-mean-square error in a change, were: density 1% low and 5% (45 cases); Young's modulus 18% low and 21% (29 cases); index 1% high and 3% (34 cases); dielectric constant κ 3% low and 37% (76 cases); Tauc gap 13% low and 23% (31 cases, and 1 with no value). Over amorphous materials of all sorts, they were 1% high and 2% for 50 bond lengths, and 1% high and 13% for 53 coordination numbers. No formation energy or thermal conductivity was compared. Those cases had ε∞ from VASP's finite field at one k-point, so the index and κ with our DFT code's ε∞ haven't been compared with measurements.", "properties": {"density": {"bar": "met", "least_change_taken_as_resolved": "12%"}, "Young's modulus": {"bar": "missed, with an error in a change of 21% (23% among films), against a bar of 11% and 64% for predicting no change", "least_change_taken_as_resolved": "26%"}, "refractive index": {"bar": "missed, with an error in a change of 4.1% among films, against a bar of 3.5% and 19% for predicting no change", "least_change_taken_as_resolved": "7%"}, "dielectric constant κ": {"bar": "missed, with an error in a change of 37% (45% among films), against a bar of 15% and 90% for predicting no change", "least_change_taken_as_resolved": "57%"}, "mean bond length": {"bar": "missed, with an error in a change of 2.7% among films, against a bar of 2% and 22% for predicting no change", "least_change_taken_as_resolved": "4%"}, "mean coordination number": {"bar": "missed, with an error in a change of 13% (15% among films), against a bar of 10% and 69% for predicting no change", "least_change_taken_as_resolved": "17%"}}}, "density_g_per_cm3": {"mean": 6.296, "standard_error": 0.036, "cells": 6}, "youngs_modulus_gpa": {"mean": 122.145, "standard_error": 4.467, "cells": 6}, "refractive_index": {"mean": 2.095, "standard_error": 0.009, "cells": 4}, "static_dielectric_constant": {"mean": 14.337, "standard_error": 0.369, "cells": 4}, "mean_coordination": {"mean": 5.456, "standard_error": 0.03, "cells": 6}, "mean_bond_length_angstrom": {"mean": 2.043, "standard_error": 0.003, "cells": 6}, "formation_energy_ev_per_atom": {"mean": -1.736, "standard_error": 0.004, "cells": 6}, "reuss_lower_bound_on_youngs_modulus_gpa": 115.054, "neighbours": {"Ga": {"O": {"number": 4.5, "median_distance_angstrom": 1.89}}, "O": {"Ga": {"number": 0.166, "median_distance_angstrom": 1.89}, "Sn": {"number": 2.364, "median_distance_angstrom": 2.061}, "Zn": {"number": 0.594, "median_distance_angstrom": 2.015}}, "Sn": {"O": {"number": 5.781, "median_distance_angstrom": 2.061}}, "Zn": {"O": {"number": 4.688, "median_distance_angstrom": 2.015}}}, "notes_on_the_results": {"remarks": ["HSE06's highest filled and lowest empty levels at Γ, which may be a defect's, lie 2.51, 2.46, 2.56, 2.24 eV apart in the cells. It puts the six levels on each side of the gap 1.18 eV further apart, on average, than r²SCAN does.", "No Tauc gap is given, since the fitted line ends below the cells' lowest transitions.", "The cells' own indices are 2.083, 2.106, 2.075, 2.114, and those cells' mean density is 6.271 g/cm³."]}, "run_times": ["r²SCAN response to a field in our DFT code, 4 runs (99 to 101 atoms): 29 to 33 s each on one H100."]}